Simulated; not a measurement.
{"formula": "Zn4Se3S", "space_group": "R3m", "property": "self-trapping of a carrier as a small polaron", "of": {"carrier": "electron"}, "method": {"name": "r²SCAN supercell at one k-point, searched from several distortions in PBEsol, with the carrier's self-interaction avoided by taking its energy from an orbital of the distorted, neutral cell and its forces from a run with a twentieth of it, and corrected for the cell's size", "program": "VASP 6.6.1, with our DFT code for the permittivities, and pydefect 0.10.1 for the correction", "known_error": "In 34 cases in oxides and halides, of which only three were free holes, it agreed with measurement on whether a carrier traps itself."}, "notes": ["A starting distortion around a single atom was calculated for Zn, and for no other element. A lower state may have been missed, since the starting structures covered three of the four sites of Zn.", "Only a few of the crystal's bonds and sites were distorted, so a trap elsewhere isn't ruled out.", "The remaining notes are on the crystal's structure and ground state.", "The gap in r²SCAN is typically 20 to 30% too narrow, by our tests."], "values": {"trapping_energy_eV": 0.0}, "structure": {"cell": {"a": 3.957, "c": 38.791}, "sites": [["Zn", "3a", 0, 0, 0], ["Zn", "3a", 0, 0, 0.2482], ["Zn", "3a", 0, 0, 0.4966], ["Zn", "3a", 0, 0, 0.7448], ["Se", "3a", 0, 0, 0.3114], ["Se", "3a", 0, 0, 0.5598], ["Se", "3a", 0, 0, 0.8081], ["S", "3a", 0, 0, 0.0602]], "relaxed_in": "r²SCAN", "starting_structure": "a calculated one from the Alexandria database"}, "ground_state": {"method": "r²SCAN", "program": "our DFT code", "energy_above_hull_meV_per_atom": 9, "magnetic_order": "none"}, "notes_on_the_results": {"notes": ["The supercell has 56 atoms, and its images lie 10.5 Å apart. In that cell, at one mean-value k-point, away from Γ, VASP relaxed four starting distortions with PBEsol, in which none bound the electron, and then the likeliest of them with r²SCAN. In r²SCAN, at that k-point, the undistorted cell's lowest empty orbital is 46% on Zn, 28% on Se and 26% on S, counting only what lies within spheres about the atoms, which would miss much of it if it is s-like.", "No self-trapped electron was found. Held on a single Zn (one with 3 S and 1 Se neighbours), it costs 1.09 eV more than a free electron at the conduction-band bottom, and is on the verge of spreading out. So the trapping energy is given as 0. A large polaron, wider than the cell, isn't ruled out."]}, "run_times": {"this_property": ["Our DFT code, r²SCAN single point (8 atoms, 64 k-points): 6 s on 4 vCPUs (Intel Xeon Platinum 8488C).", "Our DFT code, r²SCAN DFPT Γ-point phonons, permittivity and Born charges with their ground state (8 atoms, 100 k-points, further k-points of its own for the field's response): 3.2 min on 4 vCPUs (AMD EPYC 7R32).", "pydefect, finite-size charge corrections: 3 s on 4 vCPUs (AMD EPYC)."]}}